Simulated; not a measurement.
{"property": "binding of a point defect to a dislocation", "host": "ZnTe", "host_structure": "zinc-blende", "dislocation": "30° Shockley partial", "burgers_vector": "1/6⟨112⟩, 2.50 Å long", "line": "⟨110⟩", "glide_plane": "{111}", "core": "Zn core", "form": "glide set, unreconstructed", "defect": "S in place of Te", "series": ["Substitutes for Te, and its vacancy, at the 30° Shockley partial (Zn core) in ZnTe, by defect", "S in place of Te at the dislocations of ZnTe, by dislocation"], "definition": "The defect's energy in the perfect crystal less that at its best place found at the core, each over the same cell without it, so that a positive value means attraction. The defect is defined by the atoms added and removed, and may take any shape. The main value has the Fermi level at the middle of each method's own gap, and on each side the charge that HSE06 makes stable there, among those found. The cores' own bands keep their filling.", "cell": "A periodic cell of 576 atoms, 17.3 Å long along the line, has two straight dislocations of opposite sign, joined by a ribbon of intrinsic stacking fault. Each lies 21 Å from the nearest other, and the cell was strained to cancel its mean stress, except along the line. The two cores are chemically unlike, and can carry opposite charges, which shifts each one's electrostatic potential. One dislocation takes the defect.", "method": "Plane-wave PAW DFT in our DFT code, at 0 K, with no vibrations or spin–orbit coupling. Every run has a cutoff of 330 eV (the middle of its fade, and below the program's default for many elements), with our DFT code's larger frozen core for Te, and Gaussian smearing of 0.01 eV. r²SCAN relaxed the structures, at its own lattice. The values in HSE06 and a dielectric-dependent r²SCAN hybrid (12.7% exact exchange, which is 1/ε∞ in r²SCAN) are single points on those. Each supercell's energy follows our DFT code's search for lower electronic states, magnetic ones included. The reference is a perfect supercell of 576 atoms with the same length along the line. Forces are under 0.02 eV/Å, at the k-point (¼, ¼, ¼). Charged cells have Kumagai and Oba's correction, with r²SCAN's static permittivity (a mean of 10.5), and the two cells are aligned by the potential at the atoms farthest from the cores. A charge counts only where our own test finds its carriers bound to the defect, and not spread through the cell or along a core. A carrier that only a hybrid's own relaxation would trap is missed.", "search": "At the core the learned potential PET-MAD made 57 relaxations, from unlike sites and from random leaps. At each charge of the main search another learned potential relaxed 35 starts. DFT relaxed 18 structures: the lowest of those and some sites picked for their strain or bonding, and at other charges its own lowest and some with a bond opened. The perfect crystal was searched likewise, with 3 in DFT.", "known_errors": "This kind of calculation missed its small check against measurements. In Si, r²SCAN binds neutral O 44% and neutral B 90% more strongly than measured, and neutral Au 53% more weakly, though measurements average over sites. A weaker check of sites, mostly against images of nitride alloys, passed with 9 of 10: in eight cases in GaN, AlN and diamond (four from one experiment) r²SCAN puts the solute on the observed side of the core, as its size alone would, and in GaN it picks the dislocation that gathers more Al, but not the one that gathers more Mg. Binding energies in other hosts, and the charge levels, are unchecked. In 15 repeats, a cell with 1.8 times the atoms changed r²SCAN's binding by 0.025 eV (3%) on average, and by up to 0.08 eV (20%) for a charged dopant in GaAs. In 5, a longer line changed it by 0.016 eV (1%) on average. In 29 random cases, two searches from different seeds, one twice as wide and neither with exchanges of atoms, gave main values within 0.05 eV in 25. For a vacancy and an interstitial in SiC they differed by 0.6 and 0.7 eV (19 and 66%). In 6 cases the energy at some charge differed by over 0.1 eV, so the other charges and the levels are less sure. On 67 bindings in 14 semiconductors, r²SCAN in VASP differed by 0.024 eV (2%) on average, and at most by 0.18 eV (43%), for Cu in InP. That leaves out five in which VASP ended in another spin state, and those in which it gave no value. In 58 tests of r²SCAN, PBEsol and RPBE on small cells, these settings gave forces within 0.5% of those at 600 eV with the default cores.", "charge": {"at_the_core": 0, "in_the_perfect_crystal": 0}, "binding_energy_eV": {"r²SCAN": 0.2, "HSE06": 0.2, "dielectric-dependent r²SCAN hybrid": 0.21}, "agreement": "All find attraction. They span 0.01 eV, or 5% of their mean size.", "by_charge": {"+2": {"r²SCAN at the core": "leaves holes in a band", "r²SCAN in the perfect crystal": "leaves holes in a band"}, "0": {"r²SCAN at the core": "4 Zn at 2.29–2.44 Å, 0.0 μB", "r²SCAN in the perfect crystal": "4 Zn at 2.41 Å, 0.0 μB", "binding_eV": {"r²SCAN": 0.2, "HSE06": 0.2}}, "−1": {"r²SCAN at the core": "4 Zn at 2.29–2.43 Å, 1.0 μB, but not stable while the clean core is neutral, so the core itself may hold these carriers", "r²SCAN in the perfect crystal": "not calculated"}, "−2": {"r²SCAN at the core": "4 Zn at 2.33–2.45 Å, 0.0 μB, but not stable while the clean core is neutral, so the core itself may hold these carriers", "r²SCAN in the perfect crystal": "leaves electrons in a band"}}, "charge_levels": {"about": "Transitions between the charges that count, in eV above the perfect crystal's valence edge, so with no shallow, hydrogen-like ones. HSE06 has only the charges that r²SCAN makes stable, or nearly so, in or near its gap, at the core or in the crystal. The core's are given only within the window in which the clean core stays neutral, as judged by the clean array's bands and by opening or forming a bond to trap two carriers, with like trials of one.", "r²SCAN": {"crystal's_gap": 1.8, "in_the_perfect_crystal": "none found", "window": [0.44, 1.04], "at_the_core": "none found", "binding_eV_with_the_Fermi_level_at_the_window's_ends": [0.2, 0.23]}, "HSE06": {"crystal's_gap": 2.24, "in_the_perfect_crystal": "none found", "window": [0.5, 1.39], "at_the_core": "none found", "binding_eV_with_the_Fermi_level_at_the_window's_ends": [0.2, 0.23]}}, "by_place": {"about": "r²SCAN's binding at each unlike place that it relaxed, with the charge 0 there and in the perfect crystal.", "columns": ["x from the core's middle (Å)", "y", "the clean site's volume (% over the crystal's)", "nearest atoms", "binding (eV)"], "rows": [[0.0, 2.7, -1.9, "4 Zn at 2.29–2.44 Å", 0.2], [-3.7, 2.6, -0.7, "4 Zn at 2.36–2.43 Å", 0.07], [3.7, 2.6, 0.2, "4 Zn at 2.37–2.42 Å", 0.04], [-10.0, 9.6, 0.0, "4 Zn at 2.40–2.41 Å", 0.0, "between the dislocations"], [-0.6, -4.5, 3.9, "4 Zn at 2.38–2.47 Å", -0.19]]}, "structures_in_r²SCAN": {"about": "Of the main states. Atoms are given in Å from the guest, with z along the line, and at the core y normal to {111}. The crystal's nearest neighbours are 2.65 Å apart. A Löwdin charge depends on its basis, and suits only a comparison of the two places.", "clean_core": {"period_ang": 4.32, "in_8.65_ang_of_line": {"rings_of_3_4_5_or_7_atoms": {}, "atoms_without_their_four_usual_neighbours": {"Zn bonded to 3 Te": 2}}, "shortest_and_longest_bonds_ang": {"Zn–Te": [2.56, 2.72]}, "least_and_greatest_bond_angle_deg": [93, 125]}, "at_the_core": {"ang_from_the_core's_middle": 2.7, "side": "the extra half-plane's (compressed)", "clean_site's_Voronoi_volume_percent_over_the_crystal's": -1.9, "clean_site's_neighbours": {"Zn": 4}, "electron's_potential_energy_at_the_clean_site_over_the_far_atoms'_eV": -0.4, "nearest_atoms": "4 Zn at 2.29–2.44 Å", "ang_off_its_site": 0.02, "host_atoms_that_moved_over_0.3_bonds": 0, "Lowdin_charge_e": -1.07, "moment_added_to_the_cell_muB": 0.0, "atoms": ["S 0.00 0.00 0.00", "Zn -0.01 -2.29 -0.04", "Zn -1.18 0.78 -1.94", "Zn 2.29 0.74 -0.23", "Zn -1.18 0.76 1.99", "Te 3.60 -0.17 1.86", "Te -3.62 -0.17 -1.88", "Te 2.46 3.36 -0.18", "Te -1.23 3.37 2.14", "Te -1.23 3.39 -2.12", "Te 0.00 -0.02 -4.24", "Te -2.13 -3.66 0.55", "Te 0.00 -0.03 4.26", "Te 2.10 -3.67 -0.63", "Te -3.62 -0.17 2.38", "Te 3.61 -0.17 -2.39", "Zn 3.46 -2.80 1.55", "Zn -3.48 -2.79 -1.63"]}, "in_the_perfect_crystal": {"nearest_atoms": "4 Zn at 2.41 Å", "ang_off_its_site": 0.0, "host_atoms_that_moved_over_0.3_bonds": 0, "Lowdin_charge_e": -1.06, "moment_added_to_the_cell_muB": 0.0, "relaxation_volume_from_the_cell's_pressure_ang3": -20.6, "atoms": ["S 0.00 0.00 0.00", "Zn 0.00 -2.41 0.00", "Zn 2.27 0.80 0.00", "Zn -1.13 0.80 1.97", "Zn -1.13 0.80 -1.97", "Te -1.23 3.47 2.13", "Te -1.23 3.47 -2.13", "Te 1.22 -3.47 2.13", "Te -3.68 0.00 2.13", "Te 3.68 0.00 2.13", "Te -3.68 0.00 -2.13", "Te 3.68 0.00 -2.13", "Te 1.22 -3.47 -2.13", "Te 2.46 3.47 0.00", "Te -2.45 -3.47 0.00", "Te 0.00 0.00 4.26", "Te 0.00 0.00 -4.26"]}}, "run_times": ["r²SCAN relaxation of the host alone in the dipole's cell, with a search for lower electronic states, in our DFT code (576 atoms): 57 s on one H100.", "a search of a defect's sites and shapes, with the learned potential PET-MAD, 2 runs (576 atoms): 185 to 191 s each on 16 vCPUs (AMD EPYC).", "r²SCAN relaxation of the defect in the dipole's cell, with a search for lower electronic states, in our DFT code, 18 runs (576 atoms): 55 to 376 s each on one H100.", "relaxations with a learned potential, and not DFT, 7 runs (576 atoms): 2 to 13 s each on one shared H100.", "r²SCAN relaxation of the host after the guest has left, in the dipole's cell, with a search for lower electronic states, in our DFT code, 4 runs (576 atoms): 71 to 80 s each on one H100.", "HSE06 single point of the defect in the dipole's cell, with a search for lower electronic states, in our DFT code, 2 runs (576 atoms): 128 to 131 s each on one H100.", "HSE06 single point of the host alone in the dipole's cell, with a search for lower electronic states, in our DFT code (576 atoms): 124 s on one H100.", "r²SCAN relaxation of carriers that the clean core traps, in the dipole's cell, with a search for lower electronic states, in our DFT code, 6 runs (576 atoms): 71 to 359 s each on one H100.", "HSE06 single point of carriers that the clean core traps, in the dipole's cell, with a search for lower electronic states, in our DFT code, 3 runs (576 atoms): 129 to 148 s each on one H100.", "dielectric-dependent r²SCAN hybrid single point of the defect in the dipole's cell, with a search for lower electronic states, in our DFT code (576 atoms): 192 s on one H100.", "dielectric-dependent r²SCAN hybrid single point of the host alone in the dipole's cell, with a search for lower electronic states, in our DFT code (576 atoms): 190 s on one H100.", "r²SCAN relaxation of the host alone in the perfect supercell, with a search for lower electronic states, in our DFT code (576 atoms): 49 s on one H100.", "r²SCAN relaxation of the defect in the perfect supercell, with a search for lower electronic states, in our DFT code, 3 runs (576 atoms): 55 to 75 s each on one H100.", "HSE06 single point of the defect in the perfect supercell, with a search for lower electronic states, in our DFT code (576 atoms): 139 s on one H100.", "HSE06 single point of the host alone in the perfect supercell, with a search for lower electronic states, in our DFT code (576 atoms): 127 s on one H100.", "dielectric-dependent r²SCAN hybrid single point of the defect in the perfect supercell, with a search for lower electronic states, in our DFT code (576 atoms): 178 s on one H100.", "dielectric-dependent r²SCAN hybrid single point of the host alone in the perfect supercell, with a search for lower electronic states, in our DFT code (576 atoms): 191 s on one H100."]}